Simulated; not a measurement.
{"formula": "Ca2NiN2", "space_group": "C2/m", "property": "relaxed structure and formation energy", "method": {"name": "r²SCAN", "program": "dft", "known_error": "On magnetic metals in our tests, it missed measured formation enthalpies by 0.08 eV per atom and volumes by 2% on average. Its competing phases and elements may have used any of our builds. Put on one zero, their energies agreed within 0.13 meV per atom in nine of ten, but about one magnetic run in fifty ended in another state."}, "notes": ["A learned potential took the relaxation's first steps, and DFT finished it. No distortion of lower symmetry was looked for, except any that an order of spins or orbitals brings, so the crystal may be unstable against one.", "The hull is built from a list of measured and predicted phases of these elements, in the same method. Most of those were relaxed by a learned potential and then loosely by DFT, which in a few left the potential's cell as it was.", "In our tests the cohesive energies of 22 transition metals missed by 0.4 eV per atom on average, and a compound carries its elements' errors in proportion.", "A label such as Ca1 counts that element's sites, in the structure's order.", "The formation energy is relative to fcc Ca, ferromagnetic fcc Ni and N₂ molecules.", "The relaxed crystal is itself among the listed phases, one from the Materials Project."], "caution": "Some of these results are doubtful; see the notes after them.", "structure": {"cell": {"a": 10.711, "b": 4.919, "c": 6.774, "beta": 122.44}, "sites": [["Ca", "4i", 0.0448, 0, 0.2706], ["Ca", "4i", 0.3204, 0, 0.907], ["Ni", "4i", 0.3754, 0, 0.3728], ["N", "4i", 0.1872, 0, 0.1089], ["N", "4i", 0.4729, 0, 0.6933]], "relaxed_in": "r²SCAN", "before_relaxation": {"source": "a calculated one from the Materials Project", "space_group": "C2/m", "cell": {"a": 10.792, "b": 4.97, "c": 6.756, "beta": 122.19}, "sites": [["Ca", "4i", 0.0397, 0, 0.2665], ["Ca", "4i", 0.3217, 0, 0.9037], ["Ni", "4i", 0.3735, 0, 0.376], ["N", "4i", 0.185, 0, 0.1097], ["N", "4i", 0.4724, 0, 0.6967]]}}, "values": {"formation_energy_eV_per_atom": -0.733, "energy_above_hull_meV_per_atom": 121, "cohesive_energy_eV_per_atom": 4.41, "band_gap_eV": 0.0, "states_at_fermi_level_per_eV_per_atom": 0.07, "unenhanced_sommerfeld_coefficient_mJ_per_K2_per_mol_of_atoms": 0.17, "density_g_per_cm3": 3.68, "volume_Å3_per_atom": 15.06, "magnetic_order": "antiferromagnetic", "kind_of_order_is_decided_in_this_method": true, "net_moment_μB_per_formula_unit": 0.0, "dimensions_of_bonding": 3, "is_polar": false, "nearest_neighbours_Å": {"Ni–N": 1.84, "Ca–N": 2.31}, "neighbours": {"Ca1": "4 N (1 at 2.31, 1 at 2.44 and 2 at 2.49 Å) [CaN₄, with angles of 91, 93, 99 and 162°]", "Ca2": "5 N at 2.41 to 2.70 Å [CaN₅ square pyramid]", "Ni": "3 N (2 at 1.84 and 1 at 1.90 Å) and 1 Ni at 2.27 Å [distorted NiN₃ trigonal plane]", "N1": "1 Ni at 1.84 Å and 5 Ca at 2.31 to 2.46 Å", "N2": "2 Ni at 1.84 and 1.90 Å (75° apart) and 4 Ca (1 at 2.41, 2 at 2.49 and 1 at 2.70 Å)"}, "shortest_distances_of_other_pairs_Å": {"Ca–Ni": 2.88, "Ca–Ca": 3.25}, "lowest_mixture_of_other_formulas": [{"formula": "CaNiN", "space_group": "P4_2/mmc", "share_of_atoms": 0.6, "formation_energy_eV_per_atom": -0.76, "structure_is_from": "the Materials Project"}, {"formula": "CaN", "space_group": "C2/m", "share_of_atoms": 0.4, "formation_energy_eV_per_atom": -0.856, "structure_is_by_analogy": true}], "energy_above_that_mixture_meV_per_atom": 66}, "measured": ["Measured on Ca2NiN2 (I4/mmm): volume 15.56 Å³/atom (297 K, diffraction)."], "notes_on_the_results": {"notes": ["The states at the Fermi level are averaged over about 0.1 eV. Its bands overlap so little that this average may be what gives it most of them, so they and the Sommerfeld coefficient are only rough.", "Through its 4 N, Ca1 shares edges with 5 Ca, and corners with 4 Ca (Ca–N–Ca 89 to 176°) and 6 Ni. Through its 5 N, Ca2 shares edges with 7 Ca and 1 Ni, and corners with 4 Ca (Ca–N–Ca 89 to 176°) and 5 Ni. Through its 3 N, Ni shares edges with 1 Ca and 1 Ni, and corners with 11 Ca.", "The crystal lies 121 meV per atom above another structure of this formula, a measured one (COD 7129000) in space group I4/mmm. That structure has a formation energy of −0.854 eV per atom and 15.3 Å³ per atom, and is listed with 5 atoms in its primitive cell. On its own mesh of k-points, that structure's gap is 0.9 eV in r²SCAN (a full calculation may find another magnetic order, and a gap that differs by about 1 eV).", "Only some starts reach its moments, and DFT often gives such a metal moments that the real one lacks, so this one's may not be real.", "Any gap is under 0.05 eV, as the valence and conduction bands touch or nearly do.", "Its bands, in r²SCAN, touch or overlap only slightly, and that functional can close a real gap."]}, "run_times": {"relaxation_and_ground_state": ["The learned potential PET-OMat, first guess at the structure, which DFT may not use (10 atoms): 14 s on 4 vCPUs (AMD EPYC).", "r²SCAN single point, 5 runs (10 atoms): from 10 s (240 k-points, light settings) to 12 s (72 k-points, spin-polarised) on 4 vCPUs (AMD EPYC), summing to 53 s.", "r²SCAN single point, 16 runs: from 8 s (10 atoms, 240 k-points, spin-polarised, light settings) to 29 s (20 atoms, 120 k-points, spin-polarised, light settings) on 16 vCPUs (AMD EPYC), summing to 3.8 min.", "r²SCAN relaxation, 3 runs (10 atoms, 256 k-points): from 10 s (5 steps) to 23 s (spin-polarised, 5 steps) on 16 vCPUs (AMD EPYC), summing to 47 s.", "r²SCAN single point with band energies, 2 runs (10 atoms, 600 k-points, spin-polarised): 28 s (bands at 20 k-points) and 42 s (bands at 425 k-points) on 16 vCPUs (AMD EPYC).", "Together these used 96 vCPU-minutes."]}}